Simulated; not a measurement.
{"formula": "VB", "space_group": "Cmcm", "property": "Bader charges", "method": {"name": "r²SCAN, with Bader's analysis of the density", "program": "our DFT code", "known_error": "In our tests on over 100 crystals, our DFT code's and VASP's mean charges of an element differed by 0.01 e in the median, and by about 0.3 e at most, in perchlorates, where our DFT code's match a calculation with all the electrons."}, "notes": ["A Bader charge is not an oxidation state: in a salt it's usually smaller, and in an alloy it also counts how the atoms share the space.", "Our own script averages the atoms' charges, and gives any maximum of the density on a bond between two like atoms of a non-metal or metalloid to those atoms.", "Electrons between the atoms, as in an electride, count as an atom's unless the density has a maximum there."], "values": {"mean_charges_e": {"V": 1.09, "B": -1.09}, "mean_basin_volumes_Å3": {"V": 8.9, "B": 9.0}}, "structure": {"cell": {"a": 3.031, "b": 8.004, "c": 2.957}, "sites": [["V", "4c", 0, 0.1476, 0.25], ["B", "4c", 0, 0.4373, 0.25]], "relaxed_in": "r²SCAN", "starting_structure": "a measured one from the Crystallography Open Database"}, "ground_state": {"method": "r²SCAN", "program": "our DFT code", "energy_above_hull_meV_per_atom": 0, "magnetic_order": "none"}, "run_times": {"this_property": ["Our DFT code, r²SCAN single point with Bader charges (4 atoms, 5,760 k-points): 23 s on 4 vCPUs (Intel Xeon)."]}}